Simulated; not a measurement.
{"formula": "Cu2AgZn2", "space_group": "C2/m", "property": "electric field gradients and quadrupole couplings", "method": {"name": "r²SCAN", "program": "dft", "known_error": "In our tests on 74 crystals, 83 quadrupole couplings of various elements lay typically 10% from the measured ones, and within 25% four times in five, though small ones can be far off."}, "notes": ["The gradients are for atoms at rest. Vzz is the tensor's principal value of largest size. A coupling is the size of eQVzz/h, for the isotope's tabulated quadrupole moment Q (Stone, IAEA, INDC(NDS)-0833, 2021)."], "caution": "Some of these results are doubtful; see the notes after them.", "structure": {"cell": {"a": 8.32, "b": 3.714, "c": 5.953, "beta": 132.74}, "sites": [["Cu", "4i", 0.1958, 0, 0.5987], ["Ag", "2a", 0, 0, 0], ["Zn", "4i", 0.4124, 0, 0.2202]], "relaxed_in": "r²SCAN", "starting_structure": "a calculated one from the Alexandria database"}, "values": {"sites": {"Cu": {"Vzz_1e21_V_per_m2": -0.92, "asymmetry": 0.35, "Vzz_axis": "at 80° to its shortest bond (to Zn)", "isotope": "63Cu", "quadrupole_coupling_size_MHz": 4.9, "highest_NQR_line_MHz": 2.5}, "Ag": {"Vzz_1e21_V_per_m2": -4.13, "asymmetry": 0.76}, "Zn": {"Vzz_1e21_V_per_m2": 1.01, "asymmetry": 0.8, "isotope": "67Zn", "quadrupole_coupling_size_MHz": 2.97, "highest_NQR_line_MHz": 0.812}}}, "ground_state": {"method": "r²SCAN", "program": "dft", "energy_above_hull_meV_per_atom": 61, "magnetic_order": "none"}, "notes_on_the_results": {"notes": ["By Löwdin's projections, Cu's d orbitals hold 9.83 electrons, and dxy + dx²−y² − (dxz + dyz)/2 − dz² is 0.00, with z along the axis of Vzz. These counts move charge from anions to cations, so they compare only between sites with like neighbours, and to about 0.03 electron. A positive imbalance makes Vzz more positive, but uneven p orbitals, which aren't counted, often outweigh it.", "At Ag and Zn, a coarser mesh of k-points may change the gradient by up to a quarter, or by 0.04 × 10²¹ V/m² where it is small.", "Where the asymmetry is near 1, Vzz's sign and axis say little."]}, "run_times": {"this_property": ["r²SCAN single point with electric field gradients, 2 runs (5 atoms): 23 s (2,808 k-points) and 29 s (6,000 k-points) on 16 vCPUs.", "r²SCAN single point (5 atoms, 1,296 k-points): 41 s on 4 vCPUs (Intel Xeon).", "Together these used 17 vCPU-minutes."]}}